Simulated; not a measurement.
{"formula": "La2SnTe5", "space_group": "Pbam", "property": "band gap", "method": {"name": "HSE06, without phonons or spin–orbit coupling, but for the values that name the coupling", "program": "dft", "known_error": "In our tests HSE06 closed several narrow gaps, of up to 0.3 eV, and an optical one of 0.75 eV. A zero can also be false where the real crystal has a lower symmetry."}, "notes": ["The calculation keeps the crystal's symmetry, so it could miss a gap that needs orbitals or charges to order, or atoms to pair."], "structure": {"cell": {"a": 8.657, "b": 12.814, "c": 4.543}, "sites": [["La", "4g", 0.0763, 0.3277, 0], ["Sn", "2b", 0, 0, 0.5], ["Te", "2d", 0, 0.5, 0.5], ["Te", "4g", 0.2035, 0.0644, 0], ["Te", "4h", 0.146, 0.7909, 0.5]], "relaxed_in": "r²SCAN+rVV10", "starting_structure": "a guess, made by putting other elements into another crystal's structure, and relaxing or resizing it with learned potentials"}, "values": {"band_gap_eV": 0.0, "band_gap_with_spin_orbit_eV": 0.0}, "ground_state": {"method": "r²SCAN+rVV10", "program": "dft", "energy_above_hull_meV_per_atom": 43, "band_gap_eV": 0.0, "band_gap_with_spin_orbit_eV": 0.0, "magnetic_order": "none"}, "notes_on_the_results": {"notes": ["When HSE06 is made self-consistent with spin–orbit coupling, there is still no gap."]}, "run_times": {"this_property": ["HSE06 single point with band energies (16 atoms, 54 k-points, bands at 10 k-points): 67 s on 32 vCPUs (Intel Xeon).", "r²SCAN+SOC single point with band energies (16 atoms, 60 k-points, with a search for the band edges over many further k-points): 66 s on 16 vCPUs (AMD EPYC).", "HSE06+SOC single point with band energies (16 atoms, 54 k-points, bands at 4 k-points): 26 min on 8 vCPUs (Intel Xeon).", "r²SCAN single point (16 atoms, 24 k-points): 11 s on 4 vCPUs (AMD EPYC).", "r²SCAN single point (16 atoms, 180 k-points): 16 s on 16 vCPUs (AMD EPYC).", "r²SCAN single point with band energies (16 atoms, 135 k-points, bands at 108 k-points): 29 s on 16 vCPUs (AMD EPYC).", "Together these used 4.6 vCPU-hours."]}}